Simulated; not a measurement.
{"material": "amorphous AlErO₃ on monolayer MoTe₂", "family": "amorphous insulators on monolayer channels", "design": {"channel": "MoTe2", "host": "Al", "guest": "Er", "share": 0.5, "nitrogen": 0}, "what": "one periodic stack of amorphous AlErO₃ and monolayer MoTe₂, with two interfaces", "formula": "Al30Er30Mo12H8O94Te24", "method": "A stack is periodic, with one perfect trigonal prismatic sheet of 12 formula units between the two faces of a film of the insulator. The film was melted and quenched alone by the learned potential PET-MAD, with every mass set to 25 u, and four hydrogens on each face, which extra anions balance (two H₂O in an oxide). Restraints kept it within 21 Å, the anions apart, and each hydrogen on an anion near its face. That potential, with D3's dispersion, laid the sheet on the film and set the stack's height. Then r²SCAN+rVV10 relaxed its atoms for up to about eight steps at Γ, and r²SCAN at one other k-point lined up the sheet and the film's middle by the potentials at their atoms. The insulator's edges are medians over 6 cells of the glass alone, which PET-MAD quenched and r²SCAN relaxed. They are from PBE0 with 1/ε∞ of exact exchange, in one snapshot of PET-MAD's zero-point and 300 K vibrations. The sheet is cut from the 2H crystal, as r²SCAN+rVV10 relaxes that. Its edges are the free sheet's in HSE06, each moved as spin–orbit coupling moves r²SCAN's. The code is our DFT code, but for the crystal, the spin–orbit shifts and the glass's ε∞, which are VASP's.", "check_against_measurements": {"summary": "This method failed its check, against 20 barriers for holes by photoemission on MoS₂ and WS₂ of one or more layers. A change of insulator was 1.31 eV off (root mean square), where 0.5 was allowed and predicting no change gives 1.28. The values were 1.0 eV off, and the worst, one each of TiO₂ and ZnO, 2.5 eV. Three changes of channel on silica were 0.95 eV off, against 0.57. Six conduction edges by internal photoemission were from 0.4 eV too low to 1.4 eV too high. These figures are from before hydrogen was tethered to the anions in the melt. The channel's gap, which the barrier for electrons subtracts, is unchecked, as are the density, the permittivity and the bonds.", "properties": {}}, "known_limit": "Where our DFT code holds a lanthanide's 4f shell in the core, it uses pslibrary's PAW files with an added f projector. That projector was set by agreement with VASP, so a repeat in VASP isn't wholly independent.", "caveats": ["The barriers rest on the dipoles of the film's faces, which the potential and the assumed amount of hydrogen set, and the standard errors leave that out. The potential feels no long-range field, and nothing keeps a film unpolarised. So a stack's barriers are for the film's middle, between faces whose own can differ by 2 eV. An insulator that is grown on a sheet may meet it quite differently, and its screening of the sheet's gap isn't included.", "A stack has a gap if r²SCAN gives it over 0.3 eV at its one k-point. The others are averaged in, and the mean is unsound if they are the majority.", "The learned potential treated Er as Y. DFT has Er with its 4f shell in the core, so the edges leave out any 4f levels.", "By our own rule, a cell is partly crystallised if its cations' strongest Bragg peak is over half a perfect crystal's. Glassy ones have 0.15 to 0.4 of it, and some lie between.", "The hybrid's gaps of these glasses can miss those of real films by about 2 eV either way. Silica's is 9.9 eV against a measured 8.9 (Afanas'ev and Stesmans, 2000).", "The quick quench leaves defects in some films, such as molecules of water, or silicon with under four anions."], "this_stack": {"electron_barrier_ev": 2.417, "hole_barrier_ev": 2.592, "r2scan_gap_at_one_k_point_ev": 1.511}, "mean_of_all_stacks": {"electron_barrier_ev": 2.323, "hole_barrier_ev": 2.687, "percent_with_a_gap": 100.0}, "partly_crystallised": false, "strongest_bragg_peak_of_the_cations": 0.178, "closest_pair_across_without_hydrogen": {"atoms": "Te–O", "angstrom": 3.02}, "hydrogens_on_no_anion": 0, "quench_ps": 14.4, "structure_from_learned_potential": {"lattice_angstrom": [[12.271, 0.0, 0.0], [-6.135, 10.627, 0.0], [0.0, 0.0, 26.018]], "sites_fractional": [["Mo", 0.1508, 0.6759, 0.0571], ["Te", 0.8189, 0.3432, 0.9862], ["Te", 0.8173, 0.3421, 0.1249], ["Mo", 0.3193, 0.0102, 0.0555], ["Te", 0.9858, 0.6766, 0.9873], ["Te", 0.9835, 0.677, 0.1252], ["Mo", 0.1512, 0.1779, 0.0569], ["Te", 0.8169, 0.8405, 0.9861], ["Te", 0.8147, 0.841, 0.1235], ["Mo", 0.3177, 0.509, 0.0573], ["Te", 0.9843, 0.1757, 0.9869], ["Te", 0.9793, 0.1723, 0.1239], ["Mo", 0.4828, 0.8407, 0.056], ["Te", 0.1516, 0.51, 0.9876], ["Te", 0.1492, 0.5071, 0.126], ["Mo", 0.4858, 0.3434, 0.0562], ["Te", 0.1515, 0.013, 0.9883], ["Te", 0.1537, 0.0104, 0.1241], ["Mo", 0.6494, 0.6737, 0.0555], ["Te", 0.3175, 0.3427, 0.9879], ["Te", 0.3197, 0.3424, 0.1256], ["Mo", 0.8149, 0.007, 0.0545], ["Te", 0.4823, 0.674, 0.987], ["Te", 0.4851, 0.6756, 0.126], ["Mo", 0.6524, 0.176, 0.0552], ["Te", 0.3157, 0.8408, 0.9871], ["Te", 0.3182, 0.8437, 0.125], ["Mo", 0.818, 0.5092, 0.0559], ["Te", 0.4858, 0.1777, 0.9867], ["Te", 0.4861, 0.176, 0.1245], ["Mo", 0.9844, 0.8434, 0.0557], ["Te", 0.6513, 0.5085, 0.9862], ["Te", 0.6517, 0.5094, 0.1248], ["Mo", 0.9836, 0.3425, 0.0559], ["Te", 0.6477, 0.0061, 0.9858], ["Te", 0.6503, 0.0082, 0.1242], ["Er", 0.8123, 0.2861, 0.4698], ["Er", 0.9579, 0.0507, 0.7755], ["O", 0.2575, 0.5746, 0.2723], ["O", 0.3426, 0.0716, 0.6938], ["O", 0.8673, 0.4713, 0.4296], ["O", 0.1446, 0.1251, 0.7408], ["O", 0.9939, 0.3564, 0.6027], ["O", 0.286, 0.1032, 0.825], ["O", 0.9713, 0.2563, 0.4683], ["O", 0.7061, 0.7362, 0.3806], ["O", 0.6142, 0.1781, 0.4502], ["Al", 0.7318, 0.434, 0.687], ["Al", 0.9993, 0.9196, 0.6333], ["O", 0.6091, 0.66, 0.6752], ["Al", 0.4575, 0.3413, 0.6019], ["Al", 0.7634, 0.094, 0.5752], ["O", 0.9503, 0.6833, 0.5027], ["Er", 0.5257, 0.2541, 0.4951], ["O", 0.3596, 0.6704, 0.7923], ["O", 0.204, 0.8435, 0.3469], ["Er", 0.3711, 0.5346, 0.5537], ["O", 0.3649, 0.8424, 0.4249], ["O", 0.0092, 0.5093, 0.3113], ["O", 0.8271, 0.845, 0.4802], ["O", 0.2331, 0.5449, 0.6102], ["Er", 0.2102, 0.6636, 0.3364], ["Al", 0.8295, 0.5386, 0.4805], ["O", 0.7595, 0.4083, 0.5231], ["O", 0.3954, 0.9278, 0.6192], ["Al", 0.3371, 0.7787, 0.4896], ["Er", 0.2772, 0.2711, 0.8044], ["Al", 0.4499, 0.229, 0.7141], ["Al", 0.4258, 0.8928, 0.8404], ["O", 0.14, 0.3221, 0.3252], ["O", 0.8338, 0.8405, 0.6303], ["O", 0.4157, 0.0767, 0.3864], ["O", 0.2307, 0.3393, 0.4268], ["Er", 0.4344, 0.9446, 0.7037], ["O", 0.9021, 0.8056, 0.3111], ["Er", 0.4279, 0.2456, 0.3546], ["Al", 0.7389, 0.676, 0.6385], ["Er", 0.2971, 0.0318, 0.5934], ["Er", 0.6462, 0.8341, 0.5215], ["Er", 0.5142, 0.2196, 0.8487], ["O", 0.4722, 0.3724, 0.8417], ["O", 0.6454, 0.9494, 0.598], ["O", 0.6056, 0.01, 0.3643], ["O", 0.4402, 0.4652, 0.6275], ["O", 0.5476, 0.6302, 0.5011], ["O", 0.0956, 0.5061, 0.7037], ["O", 0.987, 0.9597, 0.2227], ["Al", 0.3994, 0.6404, 0.8548], ["O", 0.9895, 0.0569, 0.3165], ["O", 0.0612, 0.0934, 0.5013], ["Al", 0.0736, 0.6732, 0.5314], ["Er", 0.0292, 0.8942, 0.4971], ["O", 0.5501, 0.2707, 0.5851], ["O", 0.4537, 0.3244, 0.4306], ["O", 0.5371, 0.9567, 0.7902], ["O", 0.7939, 0.3847, 0.6376], ["Er", 0.6863, 0.1588, 0.7699], ["O", 0.2213, 0.7952, 0.7129], ["O", 0.2865, 0.4759, 0.8636], ["Al", 0.9308, 0.0975, 0.4732], ["O", 0.6129, 0.8502, 0.4377], ["Al", 0.6128, 0.5441, 0.5265], ["O", 0.4633, 0.3964, 0.5351], ["Er", 0.8543, 0.7338, 0.7584], ["O", 0.8767, 0.2304, 0.2737], ["O", 0.7118, 0.2843, 0.8395], ["O", 0.6865, 0.5335, 0.4707], ["Er", 0.2633, 0.2433, 0.4864], ["Al", 0.4828, 0.6812, 0.656], ["Al", 0.2062, 0.2044, 0.6788], ["O", 0.4107, 0.4751, 0.3484], ["O", 0.7405, 0.5752, 0.8164], ["O", 0.2706, 0.8615, 0.8118], ["O", 0.4356, 0.7491, 0.3439], ["Al", 0.1319, 0.1883, 0.2979], ["O", 0.0795, 0.2021, 0.8317], ["O", 0.2032, 0.3547, 0.5335], ["Al", 0.5089, 0.8617, 0.3928], ["O", 0.206, 0.528, 0.389], ["Er", 0.7337, 0.9748, 0.6801], ["O", 0.305, 0.623, 0.4967], ["O", 0.9995, 0.8998, 0.7938], ["O", 0.1262, 0.8838, 0.8921], ["Er", 0.1738, 0.9495, 0.7488], ["O", 0.027, 0.8484, 0.6881], ["Er", 0.1785, 0.6581, 0.7778], ["Al", 0.2894, 0.9292, 0.4035], ["O", 0.8641, 0.1319, 0.6286], ["O", 0.8685, 0.0234, 0.4121], ["Er", 0.8145, 0.4232, 0.3499], ["O", 0.7945, 0.3756, 0.7358], ["O", 0.0623, 0.6373, 0.5983], ["O", 0.538, 0.5389, 0.7578], ["O", 0.1559, 0.947, 0.4255], ["O", 0.1331, 0.2451, 0.2353], ["O", 0.3569, 0.3098, 0.7211], ["O", 0.6957, 0.5935, 0.582], ["O", 0.8153, 0.045, 0.5224], ["O", 0.0511, 0.5195, 0.5177], ["Al", 0.2648, 0.9677, 0.8582], ["O", 0.1544, 0.3174, 0.6674], ["O", 0.8599, 0.1474, 0.7398], ["Er", 0.814, 0.0992, 0.3437], ["Er", 0.0956, 0.941, 0.3458], ["O", 0.4144, 0.7767, 0.8827], ["O", 0.5471, 0.6488, 0.8438], ["O", 0.9814, 0.6466, 0.7627], ["Al", 0.8942, 0.9277, 0.2769], ["Al", 0.7132, 0.3228, 0.5809], ["Al", 0.7449, 0.6831, 0.3237], ["Al", 0.7601, 0.861, 0.423], ["Er", 0.0736, 0.4048, 0.2654], ["Al", 0.0868, 0.5088, 0.5836], ["O", 0.4794, 0.8749, 0.5213], ["O", 0.7681, 0.8698, 0.7497], ["Al", 0.2132, 0.4818, 0.6728], ["Er", 0.0584, 0.22, 0.5896], ["O", 0.5659, 0.3727, 0.6822], ["O", 0.7559, 0.9364, 0.2822], ["O", 0.422, 0.0179, 0.8773], ["O", 0.4775, 0.7223, 0.593], ["O", 0.0688, 0.082, 0.6429], ["Er", 0.9097, 0.3079, 0.6795], ["Er", 0.0371, 0.6728, 0.6777], ["Er", 0.5707, 0.5405, 0.4101], ["Al", 0.4742, 0.4763, 0.6961], ["Er", 0.1441, 0.4453, 0.4659], ["O", 0.3101, 0.2132, 0.623], ["O", 0.6459, 0.6881, 0.2762], ["O", 0.3705, 0.5602, 0.6971], ["Er", 0.5526, 0.7302, 0.7624], ["O", 0.7236, 0.1996, 0.5533], ["O", 0.521, 0.1976, 0.7659], ["Al", 0.598, 0.1455, 0.3834], ["O", 0.3344, 0.1186, 0.5181], ["Er", 0.8483, 0.474, 0.8112], ["Al", 0.2529, 0.4196, 0.37], ["Al", 0.4811, 0.8725, 0.588], ["O", 0.7924, 0.2427, 0.3819], ["O", 0.2134, 0.8009, 0.5112], ["O", 0.0408, 0.5158, 0.8355], ["Al", 0.5777, 0.5285, 0.8218], ["O", 0.6354, 0.0842, 0.6929], ["Er", 0.4525, 0.6272, 0.2922], ["O", 0.0878, 0.9112, 0.5803], ["O", 0.8042, 0.6038, 0.6816], ["O", 0.6094, 0.2658, 0.3405], ["O", 0.7058, 0.5341, 0.3485], ["O", 0.2354, 0.1386, 0.3198], ["O", 0.5211, 0.8195, 0.6911], ["H", 0.1047, 0.1834, 0.2082], ["H", 0.8357, 0.1805, 0.2437], ["H", 0.9847, 0.8887, 0.2058], ["H", 0.6884, 0.8476, 0.2788], ["H", 0.2885, 0.4422, 0.8969], ["H", 0.0555, 0.8744, 0.8722], ["H", 0.0624, 0.2505, 0.8561], ["H", 0.072, 0.4831, 0.8617]]}, "structure_after_r2scan": {"lattice_angstrom": [[12.271, 0.0, 0.0], [-6.135, 10.627, 0.0], [0.0, 0.0, 26.018]], "sites_fractional": [["Mo", 0.1342, 0.6922, 0.0508], ["Te", 0.8036, 0.3611, 0.9811], ["Te", 0.8, 0.3578, 0.1194], ["Mo", 0.3022, 0.026, 0.0486], ["Te", 0.9672, 0.692, 0.9816], ["Te", 0.9677, 0.6938, 0.1195], ["Mo", 0.1352, 0.1943, 0.0517], ["Te", 0.8007, 0.8581, 0.9808], ["Te", 0.7994, 0.8583, 0.1183], ["Mo", 0.3007, 0.526, 0.0517], ["Te", 0.9688, 0.1933, 0.9817], ["Te", 0.9651, 0.191, 0.1197], ["Mo", 0.4677, 0.8588, 0.0497], ["Te", 0.1351, 0.5264, 0.9816], ["Te", 0.1334, 0.5252, 0.1207], ["Mo", 0.4703, 0.3613, 0.0504], ["Te", 0.1346, 0.0301, 0.9812], ["Te", 0.1391, 0.0274, 0.1185], ["Mo", 0.6343, 0.6898, 0.0503], ["Te", 0.3016, 0.3601, 0.9828], ["Te", 0.3038, 0.3606, 0.1204], ["Mo", 0.7994, 0.0251, 0.0497], ["Te", 0.4674, 0.6899, 0.982], ["Te", 0.4692, 0.6934, 0.1198], ["Mo", 0.6358, 0.1919, 0.0492], ["Te", 0.3, 0.8565, 0.9806], ["Te", 0.302, 0.8605, 0.1189], ["Mo", 0.8002, 0.5254, 0.0509], ["Te", 0.4699, 0.1957, 0.9805], ["Te", 0.469, 0.1919, 0.1182], ["Mo", 0.9692, 0.8611, 0.05], ["Te", 0.6358, 0.5258, 0.9804], ["Te", 0.6348, 0.5256, 0.1205], ["Mo", 0.9682, 0.3598, 0.0508], ["Te", 0.6336, 0.0242, 0.9796], ["Te", 0.6338, 0.0255, 0.1189], ["Er", 0.8311, 0.3031, 0.4752], ["Er", 0.952, 0.0447, 0.772], ["O", 0.2856, 0.5732, 0.279], ["O", 0.3279, 0.062, 0.6944], ["O", 0.849, 0.4717, 0.429], ["O", 0.1368, 0.1181, 0.7371], ["O", 0.981, 0.3447, 0.5999], ["O", 0.2813, 0.1038, 0.8233], ["O", 0.9776, 0.2539, 0.4684], ["O", 0.7291, 0.7144, 0.385], ["O", 0.6365, 0.1787, 0.4574], ["Al", 0.7284, 0.4297, 0.6867], ["Al", 0.0045, 0.91, 0.626], ["O", 0.6353, 0.7129, 0.6643], ["Al", 0.4895, 0.3601, 0.6096], ["Al", 0.7643, 0.0955, 0.579], ["O", 0.9601, 0.6866, 0.5008], ["Er", 0.5248, 0.2301, 0.5004], ["O", 0.3481, 0.6695, 0.7892], ["O", 0.2021, 0.8194, 0.3591], ["Er", 0.3717, 0.5334, 0.5637], ["O", 0.3785, 0.8161, 0.4209], ["O", 0.0439, 0.5088, 0.3224], ["O", 0.8336, 0.8431, 0.4859], ["O", 0.2158, 0.5259, 0.6086], ["Er", 0.248, 0.667, 0.3449], ["Al", 0.8281, 0.5457, 0.4828], ["O", 0.7674, 0.4156, 0.5246], ["O", 0.4018, 0.9404, 0.6189], ["Al", 0.3532, 0.7602, 0.486], ["Er", 0.2641, 0.2622, 0.8038], ["Al", 0.4398, 0.2208, 0.7126], ["Al", 0.4206, 0.887, 0.8388], ["O", 0.1843, 0.3244, 0.3296], ["O", 0.8497, 0.8091, 0.6067], ["O", 0.4056, 0.0449, 0.4049], ["O", 0.2459, 0.3266, 0.4323], ["Er", 0.423, 0.9421, 0.7024], ["O", 0.9245, 0.8142, 0.3118], ["Er", 0.4193, 0.1979, 0.3691], ["Al", 0.7322, 0.6649, 0.6326], ["Er", 0.3053, 0.0448, 0.5991], ["Er", 0.6651, 0.8447, 0.5243], ["Er", 0.5053, 0.2185, 0.8428], ["O", 0.4656, 0.3711, 0.8312], ["O", 0.6432, 0.9462, 0.5986], ["O", 0.6294, 0.0166, 0.3702], ["O", 0.4485, 0.4728, 0.6342], ["O", 0.5681, 0.6503, 0.535], ["O", 0.0856, 0.5003, 0.7023], ["O", 0.9742, 0.9666, 0.2214], ["Al", 0.3801, 0.6276, 0.8505], ["O", 0.0052, 0.0617, 0.322], ["O", 0.0699, 0.0953, 0.5071], ["Al", 0.0862, 0.6717, 0.5233], ["Er", 0.0302, 0.8947, 0.5016], ["O", 0.5545, 0.2635, 0.5857], ["O", 0.4699, 0.3106, 0.4367], ["O", 0.5482, 0.9453, 0.7951], ["O", 0.8043, 0.392, 0.6386], ["Er", 0.6813, 0.1554, 0.7702], ["O", 0.2078, 0.7889, 0.7075], ["O", 0.2721, 0.4598, 0.8554], ["Al", 0.94, 0.0963, 0.4765], ["O", 0.6235, 0.8355, 0.4392], ["Al", 0.608, 0.5354, 0.5323], ["O", 0.4604, 0.3903, 0.5388], ["Er", 0.8423, 0.7274, 0.7533], ["O", 0.8998, 0.2443, 0.2848], ["O", 0.7023, 0.2863, 0.8357], ["O", 0.6884, 0.5508, 0.4749], ["Er", 0.2773, 0.2448, 0.4966], ["Al", 0.484, 0.6919, 0.661], ["Al", 0.2017, 0.1997, 0.676], ["O", 0.4472, 0.4775, 0.3565], ["O", 0.7341, 0.5739, 0.8116], ["O", 0.2717, 0.8643, 0.8046], ["O", 0.4692, 0.7564, 0.3415], ["Al", 0.1523, 0.1818, 0.3019], ["O", 0.066, 0.1836, 0.8308], ["O", 0.2055, 0.3503, 0.538], ["Al", 0.5314, 0.8615, 0.3932], ["O", 0.2396, 0.5252, 0.3942], ["Er", 0.7192, 0.9721, 0.683], ["O", 0.3156, 0.607, 0.4993], ["O", 0.9899, 0.8924, 0.7894], ["O", 0.1262, 0.88, 0.8879], ["Er", 0.1585, 0.9378, 0.7444], ["O", 0.0158, 0.8412, 0.6849], ["Er", 0.1684, 0.6558, 0.7719], ["Al", 0.2766, 0.8946, 0.4202], ["O", 0.8592, 0.1256, 0.6341], ["O", 0.8745, 0.0123, 0.417], ["Er", 0.8459, 0.4249, 0.3502], ["O", 0.787, 0.3673, 0.7356], ["O", 0.0692, 0.6373, 0.5915], ["O", 0.5512, 0.5649, 0.7505], ["O", 0.1455, 0.9341, 0.4309], ["O", 0.1391, 0.2377, 0.2401], ["O", 0.3537, 0.3096, 0.7255], ["O", 0.6681, 0.5284, 0.5927], ["O", 0.8363, 0.0544, 0.5306], ["O", 0.0527, 0.5101, 0.5119], ["Al", 0.263, 0.9662, 0.853], ["O", 0.1463, 0.3101, 0.6671], ["O", 0.8496, 0.1422, 0.7404], ["Er", 0.8384, 0.1032, 0.352], ["Er", 0.1084, 0.9268, 0.351], ["O", 0.3951, 0.7635, 0.8801], ["O", 0.5318, 0.642, 0.8415], ["O", 0.9735, 0.6442, 0.7574], ["Al", 0.907, 0.935, 0.2819], ["Al", 0.7204, 0.3295, 0.5822], ["Al", 0.7716, 0.6861, 0.3229], ["Al", 0.7691, 0.8429, 0.4257], ["Er", 0.1065, 0.4054, 0.2775], ["Al", 0.0762, 0.4973, 0.5799], ["O", 0.4863, 0.867, 0.5203], ["O", 0.7654, 0.8736, 0.7504], ["Al", 0.2032, 0.4759, 0.6717], ["Er", 0.0475, 0.2104, 0.5868], ["O", 0.5624, 0.3555, 0.6802], ["O", 0.7701, 0.9445, 0.2942], ["O", 0.4201, 0.0177, 0.8723], ["O", 0.4376, 0.7188, 0.603], ["O", 0.0754, 0.076, 0.6352], ["Er", 0.9077, 0.3043, 0.6795], ["Er", 0.0273, 0.6682, 0.6716], ["Er", 0.6162, 0.4969, 0.3987], ["Al", 0.4467, 0.4713, 0.7018], ["Er", 0.1597, 0.4332, 0.4685], ["O", 0.3288, 0.225, 0.6294], ["O", 0.6666, 0.6899, 0.279], ["O", 0.3605, 0.5585, 0.697], ["Er", 0.5579, 0.7604, 0.7707], ["O", 0.7331, 0.206, 0.555], ["O", 0.5091, 0.1788, 0.763], ["Al", 0.6357, 0.1567, 0.3915], ["O", 0.335, 0.1087, 0.5217], ["Er", 0.8411, 0.4741, 0.8071], ["Al", 0.2892, 0.4179, 0.3778], ["Al", 0.4772, 0.8728, 0.5872], ["O", 0.8125, 0.2492, 0.387], ["O", 0.2226, 0.7872, 0.491], ["O", 0.0326, 0.5186, 0.8302], ["Al", 0.571, 0.5304, 0.8149], ["O", 0.6236, 0.0777, 0.6943], ["Er", 0.4768, 0.6191, 0.2992], ["O", 0.1089, 0.9072, 0.5792], ["O", 0.7948, 0.5989, 0.682], ["O", 0.6131, 0.2683, 0.3552], ["O", 0.752, 0.537, 0.3366], ["O", 0.2452, 0.1171, 0.3222], ["O", 0.5114, 0.822, 0.6994], ["H", 0.0964, 0.174, 0.2143], ["H", 0.861, 0.1966, 0.254], ["H", 0.965, 0.8953, 0.2025], ["H", 0.6959, 0.8635, 0.2872], ["H", 0.2548, 0.4271, 0.8901], ["H", 0.0539, 0.8696, 0.8688], ["H", 0.0396, 0.2126, 0.8599], ["H", 0.0621, 0.4796, 0.8544]]}, "definitions": "The barrier for holes is the channel's valence edge less the insulator's, and that for electrons is the insulator's conduction edge less the channel's. By our own rule, the glass's valence edge passes over one filled level for every 20 anions, which in oxides usually puts it 0.2 to 0.7 eV under the highest, and with nitrogen can put it further. Its conduction edge passes over up to as many empty levels that are spread over fewer than ten atoms.", "run_times": ["r²SCAN and HSE06 on the channel in our DFT code, 2 runs (3 to 12 atoms): 17 to 235 s each on 16 vCPUs (AMD EPYC, Intel Xeon).", "melt, quench and vibrations of the glass with PET-MAD, 6 runs (110 atoms): 2,322 to 3,211 s each on 4 vCPUs (AMD EPYC).", "r²SCAN relaxation of the glass in our DFT code, 6 runs (110 atoms): 105 to 1,560 s each on 16 vCPUs (AMD EPYC, Intel Xeon).", "levels of the glass in our DFT code, once with HSE06 and twice with dielectric-dependent PBE0, 6 runs (110 atoms): 203 to 401 s each on 16 vCPUs (AMD EPYC, Intel Xeon).", "melt and quench of the film with PET-MAD, 16 runs (162 atoms): 2,057 to 3,717 s each on 4 vCPUs (AMD EPYC).", "relaxation of the sheet on the film with PET-MAD and D3, 16 runs (198 atoms): 492 to 860 s each on 4 vCPUs (AMD EPYC, Intel Xeon).", "r²SCAN+rVV10 relaxation of the stack in our DFT code, 15 runs (198 atoms): 114 to 372 s each on 16 vCPUs (AMD EPYC, Intel Xeon).", "r²SCAN+rVV10 relaxation of the stack in our DFT code, with no result as it stopped with an error, 2 runs: 229 to 234 s each on 16 vCPUs (AMD EPYC)."]}